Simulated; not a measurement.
{"formula": "Ba2GaZrSe5", "space_group": "Cmc2_1", "property": "relaxed structure and formation energy", "method": {"name": "r²SCAN+rVV10", "program": "dft", "known_error": "On compounds with a large volume per atom in our tests, it missed measured formation enthalpies by 0.06 eV per atom and volumes by 1.7% on average. Its competing phases and elements may have used any of our builds. Put on one zero, their energies agreed within 0.13 meV per atom in nine of ten, but about one magnetic run in fifty ended in another state."}, "notes": ["A learned potential took the relaxation's first steps, and DFT finished it. No distortion of lower symmetry was looked for, except any that an order of spins or orbitals brings, so the crystal may be unstable against one.", "The hull is built from a list of measured and predicted phases of these elements, in the same method. Most of those were relaxed by a learned potential and then loosely by DFT, which in a few left the potential's cell as it was.", "In our tests the cohesive energies of 22 transition metals missed by 0.4 eV per atom on average, and a compound carries its elements' errors in proportion.", "The states at the Fermi level are averaged over about 0.1 eV.", "A label such as Ba1 counts that element's sites, in the structure's order.", "The formation energy is relative to bcc Ba, α-Ga, ω-Zr (lower in r²SCAN+rVV10 than its usual form) and trigonal Se.", "Our list of phases has no other structure of this formula, so none was compared."], "values": {"formation_energy_eV_per_atom": -1.71, "energy_above_hull_meV_per_atom": 70, "cohesive_energy_eV_per_atom": 4.71, "band_gap_eV": 0.0, "states_at_fermi_level_per_eV_per_atom": 0.23, "unenhanced_sommerfeld_coefficient_mJ_per_K2_per_mol_of_atoms": 0.55, "density_g_per_cm3": 5.47, "volume_Å3_per_atom": 27.99, "magnetic_order": "none", "dimensions_of_bonding": 3, "is_polar": true, "nearest_neighbours_Å": {"Ga–Se": 2.37, "Zr–Se": 2.59, "Ba–Se": 3.23}, "neighbours": {"Ba1": "8 Se at 3.25 to 3.73 Å", "Ba2": "8 Se (7 at 3.23 to 3.41 and 1 at 3.91 Å) [1 more Se at 4.43 Å]", "Ga": "4 Se (1 at 2.37, 2 at 2.47 and 1 at 2.56 Å) [GaSe₄, with angles of 98, 101 and 117°]", "Zr": "6 Se at 2.59 to 2.87 Å [ZrSe₆ octahedron, uneven bonds, angles 82 to 100°]", "Se1": "2 Ga at 2.47 Å (117° apart), 1 Zr at 2.87 Å and 2 Ba at 3.73 and 3.91 Å", "Se2": "2 Zr at 2.75 Å (100° apart) and 3 Ba (2 at 3.24 and 1 at 3.25 Å)", "Se3": "1 Ga at 2.56 Å, 2 Zr at 2.83 Å and 3 Ba (1 at 3.41 and 2 at 3.44 Å)", "Se4": "1 Zr at 2.59 Å and 4 Ba (2 at 3.26 and 2 at 3.28 Å)", "Se5": "1 Ga at 2.37 Å and 4 Ba (2 at 3.23 and 2 at 3.26 Å)"}, "shortest_distances_of_other_pairs_Å": {"Ga–Zr": 3.64}, "lowest_mixture_of_other_formulas": [{"formula": "BaZrSe3", "space_group": "Pnma", "share_of_atoms": 0.494, "formation_energy_eV_per_atom": -1.963, "structure_is_from": "the Materials Project"}, {"formula": "Ba2Ga2Se5", "space_group": "Pbca", "share_of_atoms": 0.333, "formation_energy_eV_per_atom": -1.531, "structure_is_by_analogy": true}, {"formula": "Ba4ZrSe6", "space_group": "R-3c", "share_of_atoms": 0.136, "formation_energy_eV_per_atom": -2.215, "structure_is_by_analogy": true}, {"formula": "Ga", "share_of_atoms": 0.037}], "energy_above_that_mixture_meV_per_atom": 70}, "structure": {"cell": {"a": 4.214, "b": 18.397, "c": 12.997}, "sites": [["Ba", "4a", 0, 0.1201, 0], ["Ba", "4a", 0, 0.1317, 0.3766], ["Ga", "4a", 0, 0.4441, 0.2534], ["Zr", "4a", 0, 0.2066, 0.6715], ["Se", "4a", 0, 0.0509, 0.6546], ["Se", "4a", 0, 0.2949, 0.0352], ["Se", "4a", 0, 0.3117, 0.3149], ["Se", "4a", 0, 0.3471, 0.6857], ["Se", "4a", 0, 0.5017, 0.4169]], "relaxed_in": "r²SCAN+rVV10", "before_relaxation": {"source": "a calculated one from the Alexandria database", "space_group": "Cmc2_1", "cell": {"a": 4.263, "b": 18.809, "c": 13.157}, "sites": [["Ba", "4a", 0, 0.1208, 0], ["Ba", "4a", 0, 0.1308, 0.3796], ["Ga", "4a", 0, 0.4411, 0.2514], ["Zr", "4a", 0, 0.209, 0.6725], ["Se", "4a", 0, 0.0564, 0.6522], ["Se", "4a", 0, 0.2934, 0.0367], ["Se", "4a", 0, 0.3102, 0.3144], ["Se", "4a", 0, 0.3475, 0.6868], ["Se", "4a", 0, 0.4998, 0.4144]]}}, "notes_on_the_results": {"notes": ["Through its 8 Se, Ba1 shares faces with 3 Ba, edges with 3 Ba, 2 Ga and 3 Zr, and corners with 4 Ba, 2 Ga and 3 Zr. Through its 8 Se, Ba2 shares faces with 3 Ba and 1 Zr, edges with 3 Ba and 2 Zr, and corners with 4 Ba, 5 Ga and 2 Zr. Through its 4 Se, Ga shares edges with 2 Ba and 2 Zr, and corners with 7 Ba and 2 Ga (Ga–Se–Ga 117°). Through its 6 Se, Zr shares a face with 1 Ba, edges with 5 Ba, 2 Ga and 2 Zr, and corners with 5 Ba.", "Weak moments appear on a coarse mesh of k-points, but not on the finest.", "Its electrons could fill whole bands, but these overlap the next by at least 0.97 eV."]}, "run_times": {"relaxation_and_ground_state": ["The learned potential PET-MAD, first guess at the structure, which DFT may not use (18 atoms): 14 s on 4 vCPUs (AMD EPYC).", "r²SCAN+rVV10 single point (18 atoms, 20 k-points, spin-polarised): 76 s on 4 vCPUs (AMD EPYC).", "r²SCAN+rVV10 single point, 10 runs: from 14 s (18 atoms, 80 k-points, light settings) to 87 s (18 atoms, 180 k-points, spin-polarised) on 16 vCPUs (AMD EPYC), summing to 6.8 min.", "r²SCAN+rVV10 relaxation, 2 runs (18 atoms, 80 k-points, spin-polarised, 10 steps): 3.4 to 3.5 min each on 16 vCPUs (AMD EPYC).", "r²SCAN+rVV10 single point with band energies (18 atoms, 120 k-points, bands at 99 k-points): 35 s on 16 vCPUs (AMD EPYC).", "Together these used 3.9 vCPU-hours."]}}